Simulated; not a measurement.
{"series": "Responses to fields and strains: AlN with 12 Mg on cation sites and 6 Ta on cation sites, in a cell of 48 formula units, as a film", "what_changes": "the strain", "about": "These values are gathered from the members' own records, and the series may have further members that aren't given here. A pair of members is compared in the methods that have both. The methods disagree on it if two put it in opposite orders, each by more than any stated margin, and it's otherwise too close to tell if one is within that margin. Signs are counted likewise. A percentage is null where the mean size is within the margin. Agreement between methods doesn't show that they're right.", "quantities": [{"quantity": "the wurtzite phase's static permittivity along c", "methods_and_checks": ["DFT, for one domain at 0 K, from structures that the learned potential PET-MAD proposed. Each functional has its own relaxations. Against measurements, the static permittivity of stress-free cells in r²SCAN+rVV10 had errors of −35 to +15% (9 values) in AlN and its alloys."], "members": [{"member": "-3%", "r²SCAN+rVV10": 10.3, "r²SCAN": 10.31, "PBEsol": 11.1, "LDA": 10.95}, {"member": "-2%", "r²SCAN+rVV10": 10.53, "r²SCAN": 10.54, "PBEsol": 11.35, "LDA": 11.19}, {"member": "-1%", "r²SCAN+rVV10": 10.83, "r²SCAN": 10.82, "PBEsol": 11.68, "LDA": 11.52}, {"member": "0%", "r²SCAN+rVV10": 11.2, "r²SCAN": 11.18, "PBEsol": 12.12, "LDA": 11.97}, {"member": "1%", "r²SCAN+rVV10": 11.67, "r²SCAN": 11.62, "PBEsol": 12.7, "LDA": 12.58}, {"member": "2%", "r²SCAN+rVV10": 12.32, "r²SCAN": 12.21, "PBEsol": 13.52, "LDA": 13.48}, {"member": "3%", "r²SCAN+rVV10": 13.29, "r²SCAN": 13.05, "PBEsol": 14.97, "LDA": 15.23}], "agreement": {"margin": 0.05, "all methods": {"on_each_member's_sign": {"agree": 7, "disagree": 0}, "on_each_pair's_order": {"agree": 21, "disagree": 0}}, "r²SCAN against r²SCAN+rVV10": {"on_each_member's_sign": {"agree": 7, "disagree": 0}, "on_each_pair's_order": {"agree": 21, "disagree": 0}, "mean_difference": -0.0586, "mean_absolute_difference_as_percent_of_the_mean_size": 0.6, "mean_absolute_difference_in_changes_between_members_as_percent_of_their_mean_size": 7.7}, "PBEsol against r²SCAN+rVV10": {"on_each_member's_sign": {"agree": 7, "disagree": 0}, "on_each_pair's_order": {"agree": 21, "disagree": 0}, "mean_difference": 1.04, "mean_absolute_difference_as_percent_of_the_mean_size": 9.1, "mean_absolute_difference_in_changes_between_members_as_percent_of_their_mean_size": 26.7}, "LDA against r²SCAN+rVV10": {"on_each_member's_sign": {"agree": 7, "disagree": 0}, "on_each_pair's_order": {"agree": 21, "disagree": 0}, "mean_difference": 0.969, "mean_absolute_difference_as_percent_of_the_mean_size": 8.5, "mean_absolute_difference_in_changes_between_members_as_percent_of_their_mean_size": 38.0}}}, {"quantity": "the wurtzite phase's e33, in C/m²", "methods_and_checks": ["DFT, for one domain at 0 K, from structures that the learned potential PET-MAD proposed. Each functional has its own relaxations. Against measurements, the constants e of stress-free cells in r²SCAN+rVV10 had errors of −13 to +24% (14 values) in AlN and its alloys."], "members": [{"member": "-3%", "r²SCAN+rVV10": 1.26, "r²SCAN": 1.18, "PBEsol": 1.31, "LDA": 1.45}, {"member": "-2%", "r²SCAN+rVV10": 1.5, "r²SCAN": 1.41, "PBEsol": 1.56, "LDA": 1.7}, {"member": "-1%", "r²SCAN+rVV10": 1.76, "r²SCAN": 1.67, "PBEsol": 1.84, "LDA": 1.98}, {"member": "0%", "r²SCAN+rVV10": 2.05, "r²SCAN": 1.96, "PBEsol": 2.15, "LDA": 2.31}, {"member": "1%", "r²SCAN+rVV10": 2.39, "r²SCAN": 2.28, "PBEsol": 2.53, "LDA": 2.71}, {"member": "2%", "r²SCAN+rVV10": 2.8, "r²SCAN": 2.67, "PBEsol": 3.0, "LDA": 3.22}, {"member": "3%", "r²SCAN+rVV10": 3.35, "r²SCAN": 3.17, "PBEsol": 3.73, "LDA": 4.1}], "agreement": {"margin": 0.015, "all methods": {"on_each_member's_sign": {"agree": 7, "disagree": 0}, "on_each_pair's_order": {"agree": 21, "disagree": 0}}, "r²SCAN against r²SCAN+rVV10": {"on_each_member's_sign": {"agree": 7, "disagree": 0}, "on_each_pair's_order": {"agree": 21, "disagree": 0}, "mean_difference": -0.11, "mean_absolute_difference_as_percent_of_the_mean_size": 5.1, "mean_absolute_difference_in_changes_between_members_as_percent_of_their_mean_size": 4.2}, "PBEsol against r²SCAN+rVV10": {"on_each_member's_sign": {"agree": 7, "disagree": 0}, "on_each_pair's_order": {"agree": 21, "disagree": 0}, "mean_difference": 0.144, "mean_absolute_difference_as_percent_of_the_mean_size": 6.7, "mean_absolute_difference_in_changes_between_members_as_percent_of_their_mean_size": 14.0}, "LDA against r²SCAN+rVV10": {"on_each_member's_sign": {"agree": 7, "disagree": 0}, "on_each_pair's_order": {"agree": 21, "disagree": 0}, "mean_difference": 0.337, "mean_absolute_difference_as_percent_of_the_mean_size": 15.6, "mean_absolute_difference_in_changes_between_members_as_percent_of_their_mean_size": 23.4}}}, {"quantity": "the wurtzite phase's d33 with its plane clamped, in pm/V", "methods_and_checks": ["DFT, for one domain at 0 K, from structures that the learned potential PET-MAD proposed. Each functional has its own relaxations. Against measurements, the constants d of stress-free cells in r²SCAN+rVV10 had errors of −22 to +28% (9 values) in AlN and its alloys."], "members": [{"member": "-3%", "r²SCAN+rVV10": 4.02, "r²SCAN": 3.77, "PBEsol": 4.54, "LDA": 4.83}, {"member": "-2%", "r²SCAN+rVV10": 5.21, "r²SCAN": 4.92, "PBEsol": 5.92, "LDA": 6.21}, {"member": "-1%", "r²SCAN+rVV10": 6.75, "r²SCAN": 6.39, "PBEsol": 7.75, "LDA": 8.08}, {"member": "0%", "r²SCAN+rVV10": 8.82, "r²SCAN": 8.34, "PBEsol": 10.28, "LDA": 10.72}, {"member": "1%", "r²SCAN+rVV10": 11.77, "r²SCAN": 11.07, "PBEsol": 14.05, "LDA": 14.77}, {"member": "2%", "r²SCAN+rVV10": 16.41, "r²SCAN": 15.22, "PBEsol": 20.5, "LDA": 22.08}, {"member": "3%", "r²SCAN+rVV10": 25.54, "r²SCAN": 22.75, "PBEsol": 37.02, "LDA": 45.58}], "agreement": {"margin": 0.05, "all methods": {"on_each_member's_sign": {"agree": 7, "disagree": 0}, "on_each_pair's_order": {"agree": 21, "disagree": 0}}, "r²SCAN against r²SCAN+rVV10": {"on_each_member's_sign": {"agree": 7, "disagree": 0}, "on_each_pair's_order": {"agree": 21, "disagree": 0}, "mean_difference": -0.866, "mean_absolute_difference_as_percent_of_the_mean_size": 7.7, "mean_absolute_difference_in_changes_between_members_as_percent_of_their_mean_size": 10.6}, "PBEsol against r²SCAN+rVV10": {"on_each_member's_sign": {"agree": 7, "disagree": 0}, "on_each_pair's_order": {"agree": 21, "disagree": 0}, "mean_difference": 3.08, "mean_absolute_difference_as_percent_of_the_mean_size": 27.4, "mean_absolute_difference_in_changes_between_members_as_percent_of_their_mean_size": 44.5}, "LDA against r²SCAN+rVV10": {"on_each_member's_sign": {"agree": 7, "disagree": 0}, "on_each_pair's_order": {"agree": 21, "disagree": 0}, "mean_difference": 4.82, "mean_absolute_difference_as_percent_of_the_mean_size": 43.0, "mean_absolute_difference_in_changes_between_members_as_percent_of_their_mean_size": 74.7}}}, {"quantity": "the wurtzite phase's thickness coupling kt², in %", "methods_and_checks": ["DFT, for one domain at 0 K, from structures that the learned potential PET-MAD proposed. Each functional has its own relaxations. Against measurements, the coupling of stress-free cells in r²SCAN+rVV10 had errors of −4 to +94% (7 values) in AlN and its alloys."], "members": [{"member": "-3%", "r²SCAN+rVV10": 5.3, "r²SCAN": 4.6, "PBEsol": 5.7, "LDA": 6.7}, {"member": "-2%", "r²SCAN+rVV10": 7.7, "r²SCAN": 6.9, "PBEsol": 8.4, "LDA": 9.6}, {"member": "-1%", "r²SCAN+rVV10": 11.0, "r²SCAN": 10.0, "PBEsol": 12.1, "LDA": 13.6}, {"member": "0%", "r²SCAN+rVV10": 15.4, "r²SCAN": 14.2, "PBEsol": 17.1, "LDA": 19.0}, {"member": "1%", "r²SCAN+rVV10": 21.4, "r²SCAN": 19.7, "PBEsol": 24.0, "LDA": 26.4}, {"member": "2%", "r²SCAN+rVV10": 29.7, "r²SCAN": 27.3, "PBEsol": 33.9, "LDA": 37.4}, {"member": "3%", "r²SCAN+rVV10": 42.1, "r²SCAN": 38.4, "PBEsol": 51.0, "LDA": 58.1}], "agreement": {"margin": 0.15, "all methods": {"on_each_member's_sign": {"agree": 7, "disagree": 0}, "on_each_pair's_order": {"agree": 21, "disagree": 0}}, "r²SCAN against r²SCAN+rVV10": {"on_each_member's_sign": {"agree": 7, "disagree": 0}, "on_each_pair's_order": {"agree": 21, "disagree": 0}, "mean_difference": -1.64, "mean_absolute_difference_as_percent_of_the_mean_size": 8.7, "mean_absolute_difference_in_changes_between_members_as_percent_of_their_mean_size": 7.8}, "PBEsol against r²SCAN+rVV10": {"on_each_member's_sign": {"agree": 7, "disagree": 0}, "on_each_pair's_order": {"agree": 21, "disagree": 0}, "mean_difference": 2.8, "mean_absolute_difference_as_percent_of_the_mean_size": 14.8, "mean_absolute_difference_in_changes_between_members_as_percent_of_their_mean_size": 20.6}, "LDA against r²SCAN+rVV10": {"on_each_member's_sign": {"agree": 7, "disagree": 0}, "on_each_pair's_order": {"agree": 21, "disagree": 0}, "mean_difference": 5.46, "mean_absolute_difference_as_percent_of_the_mean_size": 28.8, "mean_absolute_difference_in_changes_between_members_as_percent_of_their_mean_size": 35.1}}}, {"quantity": "the wurtzite phase's C33, in GPa", "methods_and_checks": ["DFT, for one domain at 0 K, from structures that the learned potential PET-MAD proposed. Each functional has its own relaxations. Against measurements, the stiffness of stress-free cells in r²SCAN+rVV10 had errors of −16 to +14% (19 values) in AlN and its alloys."], "members": [{"member": "-3%", "r²SCAN+rVV10": 313.0, "r²SCAN": 313.0, "PBEsol": 288.0, "LDA": 300.0}, {"member": "-2%", "r²SCAN+rVV10": 287.0, "r²SCAN": 287.0, "PBEsol": 263.0, "LDA": 273.0}, {"member": "-1%", "r²SCAN+rVV10": 260.0, "r²SCAN": 261.0, "PBEsol": 237.0, "LDA": 245.0}, {"member": "0%", "r²SCAN+rVV10": 233.0, "r²SCAN": 234.0, "PBEsol": 210.0, "LDA": 216.0}, {"member": "1%", "r²SCAN+rVV10": 203.0, "r²SCAN": 206.0, "PBEsol": 180.0, "LDA": 183.0}, {"member": "2%", "r²SCAN+rVV10": 171.0, "r²SCAN": 175.0, "PBEsol": 146.0, "LDA": 146.0}, {"member": "3%", "r²SCAN+rVV10": 131.0, "r²SCAN": 139.0, "PBEsol": 101.0, "LDA": 90.0}], "agreement": {"margin": 1.5, "all methods": {"on_each_member's_sign": {"agree": 7, "disagree": 0}, "on_each_pair's_order": {"agree": 21, "disagree": 0}}, "r²SCAN against r²SCAN+rVV10": {"on_each_member's_sign": {"agree": 7, "disagree": 0}, "on_each_pair's_order": {"agree": 21, "disagree": 0}, "mean_difference": 2.43, "mean_absolute_difference_as_percent_of_the_mean_size": 1.1, "mean_absolute_difference_in_changes_between_members_as_percent_of_their_mean_size": 4.1}, "PBEsol against r²SCAN+rVV10": {"on_each_member's_sign": {"agree": 7, "disagree": 0}, "on_each_pair's_order": {"agree": 21, "disagree": 0}, "mean_difference": -24.7, "mean_absolute_difference_as_percent_of_the_mean_size": 10.8, "mean_absolute_difference_in_changes_between_members_as_percent_of_their_mean_size": 3.2}, "LDA against r²SCAN+rVV10": {"on_each_member's_sign": {"agree": 7, "disagree": 0}, "on_each_pair's_order": {"agree": 21, "disagree": 0}, "mean_difference": -20.7, "mean_absolute_difference_as_percent_of_the_mean_size": 9.1, "mean_absolute_difference_in_changes_between_members_as_percent_of_their_mean_size": 13.3}}}]}